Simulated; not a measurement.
{"formula": "KIr4O8", "space_group": "C2/m", "property": "band gap", "method": {"name": "HSE06, without phonons or spin–orbit coupling", "program": "dft", "known_error": "In our tests HSE06 left no gap in two magnets that are measured to have one of about 1 eV or more."}, "notes": ["The calculation keeps the crystal's symmetry, so it could miss a gap that needs orbitals or charges to order, or atoms to pair.", "Spin–orbit coupling, which is left out, can open a gap in a partly filled 4d or 5d shell.", "An atomic sphere holds only a third to three quarters of a 4d or 5d ion's spin.", "The remaining notes are on the crystal's structure and ground state.", "A real form can lie above another if it is made at high pressure or temperature. DFT can also misrank two forms, as r²SCAN puts rutile above anatase, and hcp Co above bcc.", "Without a U, r²SCAN can turn an insulating oxide or halide with moments into a metal.", "The magnetic orders were compared without spin–orbit coupling, which is strong on Ir, and can change which is lowest.", "r²SCAN can give a metal moments that are too large, or that the real one lacks, and can choose the wrong order."], "caution": "The crystal's structure or ground state is in some doubt; see the notes after the results.", "structure": {"cell": {"a": 14.167, "b": 3.181, "c": 9.915, "beta": 133.33}, "sites": [["K", "2a", 0, 0, 0], ["Ir", "4i", 0.1632, 0, 0.8136], ["Ir", "4i", 0.3547, 0, 0.5223], ["O", "4i", 0.1462, 0, 0.6005], ["O", "4i", 0.1593, 0, 0.361], ["O", "4i", 0.2108, 0, 0.0595], ["O", "4i", 0.4539, 0, 0.2882]], "relaxed_in": "r²SCAN", "starting_structure": "a calculated one from the Materials Project"}, "values": {"band_gap_eV": 0.0, "sizes_of_the_largest_moments_within_atomic_spheres_μB": {"Ir": 0.34, "O": 0.25}}, "ground_state": {"method": "r²SCAN", "program": "dft", "energy_above_hull_meV_per_atom": 40, "band_gap_eV": 0.0, "band_gap_with_spin_orbit_eV": 0.0, "magnetic_order": "antiferromagnetic", "kind_of_order_is_decided_in_this_method": false}, "notes_on_the_results": {"notes": ["The remaining notes are on the crystal's structure and ground state.", "Another structure of this formula, a measured one (COD 4338122) in space group I4/m, lies 25 meV per atom below the crystal.", "The magnetic order is undecided, since the lowest states are too close to rank with confidence.", "Spin–orbit coupling takes the ground state's density of states at the Fermi level from 0.28 to 0.49 per eV per atom.", "Spin–orbit coupling takes the ground state's largest spin moment from 0.31 to 0.14 μB."]}, "run_times": {"this_property": ["HSE06 single point with band energies (26 atoms, 54 k-points, bands at 10 k-points, spin-polarised): 22 min on 16 vCPUs (AMD EPYC).", "HSE06 single point with band energies (26 atoms, 54 k-points, bands at 10 k-points, spin-polarised): 12 min on 32 vCPUs (AMD EPYC).", "PBEsol+U single point, 6 runs (26 atoms, 12 k-points, spin-polarised): 11 to 16 s each on 4 vCPUs (AMD EPYC), summing to 79 s.", "PBEsol+U search for the lowest filling of the orbitals (26 atoms, 12 k-points, spin-polarised, light settings): 2.6 min on 4 vCPUs (AMD EPYC).", "Together these used 12 vCPU-hours."]}}